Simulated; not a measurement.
{"series": "Binding of C₂H₄NO₂⁻, to give Hg(II) with n × glycinate, at a net charge of +2 − n", "what_changes": "the number of ligands, n", "about": "These values are gathered from the members' own records, and the series may have further members that aren't given here. A pair of members is compared in the methods that have both. The methods disagree on it if two put it in opposite orders, each by more than any stated margin, and it's otherwise too close to tell if one is within that margin. Signs are counted likewise. A percentage is null where the mean size is within the margin. Agreement between methods doesn't show that they're right.", "quantities": [{"quantity": "log₁₀ K of binding, with 12 outer waters", "methods_and_checks": ["Single points in def2-TZVPD and SMD water, with any CCSD(T) in a local approximation (DLPNO) and near its basis limit, on B3LYP-D4's structures and vibrations of the lowest forms that a learned potential proposed, at 25 °C. Any CCSD(T) has ωB97M-V's outer waters. All methods share their arrangements, which scatter by about 6 kJ/mol a solute, so small differences between members may be chance. Against 553 binding constants that were measured, or follow from measured constants, ωB97M-V's values with 12 outer waters were 2.5 powers of ten off on average (50% of their mean size), with a mean error of +1.8. The other methods' average misses were: PBE0-D3(BJ) 3.3, r²SCAN-D4 2.9, CCSD(T) 2.5 (on 131). Between like-charged cases that differ only in the ion or the ligand, the 2741 changes were off by 67% of their measured mean size, and 92% of the 1754 of a power of ten or more had the right sign. Within one oxidation state, the 2708 changes were off by 67% of their measured mean size, and 92% of the 1736 of a power of ten or more had the right sign. The check of ωB97M-V, whose marks were 2 powers of ten, 50% and 85%, was missed."], "members": [{"member": "n = 1", "note": "[Hg(H₂O)₆]²⁺ + C₂H₄NO₂⁻ ⇌ [Hg(C₂H₅NO₂)(OH)(H₂O)]⁺ + 4 H₂O.", "ωB97M-V": 7.4, "PBE0-D3(BJ)": 11.7, "r²SCAN-D4": 9.4}, {"member": "n = 2", "note": "[Hg(C₂H₅NO₂)(OH)(H₂O)]⁺ + C₂H₄NO₂⁻ ⇌ [Hg(C₂H₄NO₂)₂] + 2 H₂O.", "ωB97M-V": 9.5, "PBE0-D3(BJ)": 11.2, "r²SCAN-D4": 8.8}], "agreement": {"margin": 0.5, "all methods": {"on_each_member's_sign": {"agree": 2, "disagree": 0}, "on_each_pair's_order": {"agree": 0, "disagree": 1}}, "PBE0-D3(BJ) against ωB97M-V": {"on_each_member's_sign": {"agree": 2, "disagree": 0}, "on_each_pair's_order": {"agree": 0, "disagree": 0, "too_close_to_tell": 1}, "mean_difference": 3.0, "mean_absolute_difference_as_percent_of_the_mean_size": 35.5, "mean_absolute_difference_in_changes_between_members_as_percent_of_their_mean_size": 123.8}, "r²SCAN-D4 against ωB97M-V": {"on_each_member's_sign": {"agree": 2, "disagree": 0}, "on_each_pair's_order": {"agree": 0, "disagree": 1}, "mean_difference": 0.65, "mean_absolute_difference_as_percent_of_the_mean_size": 16.0, "mean_absolute_difference_in_changes_between_members_as_percent_of_their_mean_size": 128.6}}}, {"quantity": "log₁₀ K of binding, with no outer waters", "methods_and_checks": ["Single points in def2-TZVPD and SMD water, with any CCSD(T) in a local approximation (DLPNO) and near its basis limit, on B3LYP-D4's structures and vibrations of the lowest forms that a learned potential proposed, at 25 °C. Each species' form was chosen by ωB97M-V, allowing for outer waters, and so needn't be its lowest without them, or in another method. Against 553 binding constants that were measured, or follow from measured constants, ωB97M-V's values with no outer waters were 9.3 powers of ten off on average (185% of their mean size), with a mean error of +9.3. The other methods' average misses were: PBE0-D3(BJ) 10.0, r²SCAN-D4 10.1, LC-ωPBE-D3(BJ) 10.4, CCSD(T) 9.1 (on 188). Between like-charged cases that differ only in the ion or the ligand, the 2741 changes were off by 121% of their measured mean size, and 93% of the 1754 of a power of ten or more had the right sign. Within one oxidation state, the 2708 changes were off by 120% of their measured mean size, and 93% of the 1736 of a power of ten or more had the right sign. The check of ωB97M-V, whose marks were 2 powers of ten, 50% and 85%, was missed."], "members": [{"member": "n = 1", "note": "[Hg(H₂O)₆]²⁺ + C₂H₄NO₂⁻ ⇌ [Hg(C₂H₅NO₂)(OH)]⁺ + 5 H₂O.", "ωB97M-V": 18.8, "PBE0-D3(BJ)": 22.8, "r²SCAN-D4": 20.3, "LC-ωPBE-D3(BJ)": 22.9, "CCSD(T)": 26.3}, {"member": "n = 2", "note": "[Hg(C₂H₅NO₂)(OH)]⁺ + C₂H₄NO₂⁻ + H₂O ⇌ [Hg(C₂H₄NO₂)₂(H₂O)₂].", "ωB97M-V": 11.2, "PBE0-D3(BJ)": 10.5, "r²SCAN-D4": 11.6, "LC-ωPBE-D3(BJ)": 10.6, "CCSD(T)": 8.8}], "agreement": {"margin": 0.5, "all methods": {"on_each_member's_sign": {"agree": 2, "disagree": 0}, "on_each_pair's_order": {"agree": 1, "disagree": 0}}, "PBE0-D3(BJ) against ωB97M-V": {"on_each_member's_sign": {"agree": 2, "disagree": 0}, "on_each_pair's_order": {"agree": 1, "disagree": 0}, "mean_difference": 1.65, "mean_absolute_difference_as_percent_of_the_mean_size": 15.7, "mean_absolute_difference_in_changes_between_members_as_percent_of_their_mean_size": 61.8}, "r²SCAN-D4 against ωB97M-V": {"on_each_member's_sign": {"agree": 2, "disagree": 0}, "on_each_pair's_order": {"agree": 1, "disagree": 0}, "mean_difference": 0.95, "mean_absolute_difference_as_percent_of_the_mean_size": 6.3, "mean_absolute_difference_in_changes_between_members_as_percent_of_their_mean_size": 14.5}, "LC-ωPBE-D3(BJ) against ωB97M-V": {"on_each_member's_sign": {"agree": 2, "disagree": 0}, "on_each_pair's_order": {"agree": 1, "disagree": 0}, "mean_difference": 1.75, "mean_absolute_difference_as_percent_of_the_mean_size": 15.7, "mean_absolute_difference_in_changes_between_members_as_percent_of_their_mean_size": 61.8}, "CCSD(T) against ωB97M-V": {"on_each_member's_sign": {"agree": 2, "disagree": 0}, "on_each_pair's_order": {"agree": 1, "disagree": 0}, "mean_difference": 2.55, "mean_absolute_difference_as_percent_of_the_mean_size": 33.0, "mean_absolute_difference_in_changes_between_members_as_percent_of_their_mean_size": 130.3}}}, {"quantity": "the product's shortest bond from the centre to that ligand, in Å", "methods_and_checks": ["B3LYP-D4 in C-PCM water, with no outer waters. Each species' form was chosen by ωB97M-V, allowing for outer waters, and so needn't be its lowest without them, or in another method."], "members": [{"member": "n = 1", "note": "In [Hg(C₂H₅NO₂)(OH)]⁺.", "B3LYP-D4": 2.109}, {"member": "n = 2", "note": "In [Hg(C₂H₄NO₂)₂(H₂O)₂].", "B3LYP-D4": 2.173}]}]}